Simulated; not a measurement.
{"material": "amorphous Al₃₂Hf₃₁Si₂₆Sc₁₁ oxide", "nominal_atomic_percent": {"Al": 11.49, "Hf": 11.13, "O": 64.09, "Sc": 3.95, "Si": 9.34}, "how_its_cells_were_made": "The learned potential PET-MAD-S 1.6 cooled 6 melts of about 101 atoms (starting temperature 4000 to 4400 K) at 89 to 98 K/ps, with its pressure corrected to DFT's, to 45% of their starting temperature, and then to 300 K in a few ps. VASP, in r²SCAN+rVV10 without spin, then relaxed each glass's atoms and volume at 0 K. Springs kept the hot anions from pairing. So fast a quench leaves more disorder than a real glass has, and the composition may really crystallise or unmix.", "cell": "Number 5 of 6. One cell's values scatter about the glass's.", "atoms_in_the_cell": {"Al": 12, "Hf": 11, "O": 64, "Sc": 4, "Si": 9}, "structure": {"method": "A learned potential's quench, last relaxed in r²SCAN+rVV10 by our DFT code.", "cubic_cell_side_angstrom": 10.8, "positions_angstrom": {"Al": [[2.67, 7.27, 6.72], [6.72, 5.91, 10.37], [3.74, 10.01, 9.92], [4.29, 5.34, 1.86], [0.87, 1.87, 6.53], [5.87, 1.08, 9.92], [5.79, 2.47, 1.94], [10.5, 5.11, 3.22], [4.52, 0.31, 6.79], [8.47, 2.49, 3.57], [6.94, 8.59, 3.32], [9.03, 4.14, 5.94]], "Hf": [[7.26, 1.43, 6.74], [4.4, 6.79, 4.5], [9.64, 10.78, 4.65], [9.73, 8.15, 2.45], [1.68, 9.68, 4.95], [4.35, 3.92, 10.02], [9.45, 9.17, 7.47], [4.1, 3.69, 6.09], [9.56, 5.01, 0.27], [4.74, 8.12, 0.8], [4.53, 10.26, 3.45]], "O": [[5.38, 5.44, 3.29], [10.5, 3.15, 6.38], [7.95, 9.0, 8.96], [10.08, 6.82, 4.19], [0.76, 0.78, 5.15], [7.18, 1.71, 8.88], [3.67, 10.55, 5.39], [6.73, 1.97, 0.43], [10.57, 8.52, 9.02], [5.12, 1.14, 2.81], [8.5, 7.86, 6.38], [4.46, 4.68, 8.02], [2.97, 5.58, 5.74], [3.45, 9.81, 0.86], [4.93, 5.95, 0.26], [3.45, 10.79, 8.22], [0.87, 0.6, 7.77], [5.47, 5.37, 5.89], [3.58, 3.36, 4.24], [2.65, 4.88, 2.25], [9.83, 1.51, 3.0], [2.27, 3.01, 6.7], [0.04, 5.22, 9.58], [7.76, 3.28, 6.71], [5.57, 8.47, 4.47], [0.53, 8.7, 0.91], [0.19, 9.64, 3.3], [1.83, 9.78, 9.7], [8.42, 9.49, 3.67], [8.57, 6.59, 10.03], [5.17, 1.94, 6.48], [5.52, 10.24, 9.99], [1.71, 6.17, 7.78], [6.03, 10.37, 7.22], [1.79, 7.12, 10.18], [2.62, 10.13, 3.21], [10.25, 6.21, 1.82], [2.53, 4.6, 9.88], [5.83, 9.28, 2.12], [6.33, 6.52, 8.5], [0.55, 1.1, 0.92], [1.07, 4.53, 4.19], [1.63, 2.39, 2.82], [8.0, 1.32, 4.78], [7.81, 7.21, 2.8], [7.89, 5.65, 5.16], [2.66, 7.88, 4.98], [7.62, 5.15, 1.04], [6.5, 4.16, 9.72], [7.06, 3.16, 2.88], [10.48, 3.73, 1.76], [8.88, 0.13, 6.75], [8.82, 8.84, 0.79], [9.0, 3.24, 10.25], [10.6, 9.26, 5.79], [4.16, 8.31, 9.58], [4.45, 7.37, 7.04], [4.71, 3.64, 1.24], [6.57, 7.78, 10.7], [1.98, 8.96, 7.13], [10.01, 5.61, 6.42], [9.24, 4.02, 4.04], [3.96, 7.2, 2.42], [4.42, 2.01, 9.71]], "Sc": [[5.88, 8.68, 8.52], [1.1, 4.74, 6.29], [7.33, 5.25, 3.12], [1.5, 10.31, 1.6]], "Si": [[5.28, 5.97, 7.41], [7.49, 2.89, 10.02], [0.21, 2.19, 2.03], [1.9, 10.25, 8.1], [1.53, 5.73, 9.36], [0.88, 8.44, 10.17], [8.15, 8.14, 10.34], [2.3, 3.78, 3.34], [9.1, 6.65, 5.51]]}}, "density": {"method": "The volume that VASP's r²SCAN+rVV10 gave after the learned potential's quench.", "known_error": "It was 4% from the measured density (root mean square) in 45 oxide glasses and dense films.", "g_per_cm3": 4.93}, "thermal_conductivity": {"method": "Calculated by the harmonic theory of Allen and Feldman, in r²SCAN+rVV10 without spin, by our plane-wave PAW DFT code. That relaxed the cell's atoms again at its volume, to 0.003 eV/Å, and found its force constants by perturbation theory, at 500 eV and Γ. They were interpolated to 4×4×4 wavevectors, with the long-ranged forces of the Born charges. A mode's diffusivity sums its couplings to the others by the heat flux, and we gave that sum's delta function a Gaussian's standard deviation of 1.3 meV, which is four spacings of the lower half of the modes. The modes have Bose–Einstein statistics, and the structure is frozen at every temperature. Anharmonicity, the long free paths of sound waves, any electrons' heat and a film's interfaces are left out.", "known_error": "It usually reads low, and it failed its check on films. For about 55 bulk oxide glasses at room temperature, it gave a median 0.8 of the measured value, and 0.65 to 1.1 for eight in ten. About a quarter of those were measured as diffusivities, which we multiplied by our own heat capacities. For 19 oxide and nitride films the median was 0.8 too, but that range was 0.5 to 1.6, and it predicted the changes between one laboratory's films no better than assuming none. In–Zn and In–Ga–Zn oxides read 0.45 to 0.75, and no oxide of Hf or Zr could be checked. Other temperatures are nearly unchecked, and the cold values can be much lower still, as Si₃N₄'s was at 100 K.", "at_300_k_w_per_m_k": 0.722, "along_x_y_and_z_at_300_k_w_per_m_k": [0.766, 0.734, 0.665], "by_temperature_w_per_m_k": {"100 K": 0.328, "150 K": 0.472, "200 K": 0.581, "250 K": 0.662, "300 K": 0.722, "400 K": 0.801, "500 K": 0.847, "600 K": 0.876}}, "dielectric_response": {"method": "Perturbation theory in r²SCAN+rVV10 by our DFT code, on a shifted 2×2×2 mesh, with the ions' part from the harmonic modes at Γ. One soft mode can dominate that part in a cell.", "known_error": "These weren't themselves checked against measurements. In 356 oxide cells both constants were a median 2% above those of a method in VASP, whose static constant erred by about 25% against measured oxides. That one was 1.6 to 1.8 times too high for five of nine films with much La or Zr, and only 0.4 to 0.6 of the four highest measured constants, those of Nb₂O₅, SrTa₂O₆, LaLuO₃ and a bismuth borate.", "electronic_dielectric_constant": 3.18, "static_dielectric_constant": 9.74, "mean_born_charges_e": {"Al": 2.77, "Hf": 4.65, "O": -2.01, "Sc": 3.54, "Si": 3.32}}, "run_times": ["r²SCAN+rVV10 relaxation, perturbation theory with a field and Allen–Feldman sums in our DFT code (100 atoms): 588 s on 16 vCPUs (AMD EPYC)."]}